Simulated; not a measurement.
{"formula": "ZrRhCu2", "space_group": "I4/mmm", "property": "Bader charges", "method": {"name": "r²SCAN, with Bader's analysis of the density", "program": "our DFT code", "known_error": "In our tests on over 100 crystals, our DFT code's and VASP's mean charges of an element differed by 0.01 e in the median, and by about 0.3 e at most, in perchlorates, where our DFT code's match a calculation with all the electrons."}, "notes": ["A Bader charge is not an oxidation state: in a salt it's usually smaller, and in an alloy it also counts how the atoms share the space.", "Our own script averages the atoms' charges, and gives any maximum of the density on a bond between two like atoms of a non-metal or metalloid to those atoms.", "Electrons between the atoms, as in an electride, count as an atom's unless the density has a maximum there."], "values": {"mean_charges_e": {"Zr": 1.64, "Rh": -1.03, "Cu": -0.31}, "mean_basin_volumes_Å3": {"Zr": 12.5, "Rh": 18.3, "Cu": 13.5}}, "structure": {"cell": {"a": 3.745, "c": 8.239}, "sites": [["Zr", "2a", 0, 0, 0], ["Rh", "2b", 0, 0, 0.5], ["Cu", "4d", 0, 0.5, 0.25]], "relaxed_in": "r²SCAN", "starting_structure": "a calculated one from the Alexandria database"}, "ground_state": {"method": "r²SCAN", "program": "our DFT code", "energy_above_hull_meV_per_atom": 2, "magnetic_order": "none"}, "run_times": {"this_property": ["Our DFT code, r²SCAN single point with Bader charges (4 atoms, 3,888 k-points): 20 s on 4 vCPUs (AMD EPYC)."]}}